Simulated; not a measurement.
{"film": "amorphous LaAlO₃", "guest": "Ag", "charge": "0", "method": "Plane-wave PAW DFT in our DFT code, at Γ, in fixed periodic cells with one added atom of the guest. Many starts were proposed by a learned potential, and r²SCAN found every structure here, with a cutoff of 330 eV, coarse grids and a held total spin. Energies are single points at those structures, with a free spin and the program's search for lower electronic states, in r²SCAN, r²SCAN+rVV10 and PBEsol at 570 eV, and in HSE06 and DD-PBE0 at 510 eV. (The cutoffs are smooth, and the program's warnings quote their upper ends, 10% higher.) Another method may prefer another site, spin or path than r²SCAN's. DD-PBE0 is PBE0 with 1/ε∞ of exact exchange, here 0.29. A full shell with a wide gap was tested for a magnetic state only in r²SCAN. There is no spin–orbit coupling, and no thermal or zero-point term. A cell's highest filled and lowest empty Kohn–Sham levels are given where they lie at the guest, shifted for its images, which can put them outside the gap.", "cells": "The film is modelled by 6 periodic cells, with no surface, which were chosen from 8 for a low energy and a wide gap. First the learned potential PET-MAD-S 1.6 quenched them from the melt at a median rate of about 60 K/ps, with springs to keep hot anions from pairing. r²SCAN, in an earlier build of our DFT code, then aged each by keeping whichever of over 100 local disturbances lowered it, and r²SCAN+rVV10 relaxed it to zero stress. This record uses 2 of them.", "check_against_measurements": "This film and charge haven't been checked. In the method's main check, which it missed, singly charged ions' barriers in SiO₂ and As₂Se₃ were about a quarter too low. Six looser comparisons were from 56% too low to 31% too high, and four disputed or doubtful measurements were missed by factors of 2 to 9.", "known_errors": "Cells' barriers scatter by a median 21% of their mean. A missed chain leaves a barrier too high, and a missed site too low. Searched twice as hard from another seed, 11 barriers under 2.8 eV moved by a mean of 7% (37% at worst). Higher ones are usually too high: 11 moved by a mean of 12% (39% at worst), mostly downwards. The RPA, at r²SCAN's structures, differed from 113 full shells' barriers by a mean of 4%, and VASP's r²SCAN from 14 barriers by 1%. In cells four times as large, 9 barriers at charge +1 moved by a mean of 1.4%, and 3 other saddles weren't found again. Real films have rarer and deeper traps, and other defects, than a few small cells do.", "film_alone": {"atoms_in_a_cell": {"Al": 21, "La": 21, "O": 63}, "density_g_per_cm3": 4.99, "r²SCAN_permittivity_at_Γ_as_a_median_of_three_cells": {"static": 16.14, "optical": 3.48}, "gap_at_Γ_eV": {"r²SCAN": 4.15, "r²SCAN+rVV10": 4.06, "PBEsol": 3.61, "HSE06": 5.2, "DD-PBE0": 6.3}}, "definitions": "A cell's barrier is the highest top on the lowest chain of hops found that takes the guest from its lowest site to a site at least 10 Å away, and counts from the lowest site. The search, in r²SCAN, pulled the guest from the low sites in many directions, ran elastic bands between some of them, converged the saddles that mattered, and relaxed to both sides of each. The other methods were run only at the first site and r²SCAN's one or two highest tops, so they can miss their own highest. It's that atom's own barrier, with no field and no other defect. The charge is the whole cell's, and the barrier has no correction for its images. The film's strain energy is that of its atoms as they stand, with the guest taken away, over the untouched film. Its lasting change compares the last site with the first, each emptied and relaxed. Two of the film's atoms count as bonded up to 0.33 Å over their covalent radii's sum, unless both are Si, Ge, B or P and they share two or more N, O or C neighbours. A bond is listed as broken or made only if their distance also changes by over 0.5 Å, and a metal's contacts with metals, Si or Ge aren't listed.", "this_charge's_mean_energy_over_the_stablest_at_mid-gap_eV": {"r²SCAN": 1.17, "HSE06": 1.49}, "mean_barrier_eV": {"PBEsol": 2.05, "HSE06": 2.32, "DD-PBE0": 2.36}, "methods_spread_percent_of_r²SCAN's": 14, "methods_agree_on_the_cells'_order": true, "rates": {"about": "log₁₀ of the rate a second of such a move, from each method's mean barrier, with an assumed prefactor of 10¹³ a second, no field, and the film and the charge unchanged. An error of 0.2 eV is 1.5 powers of ten at 400 °C.", "100 °C": {"r²SCAN": -17.9, "r²SCAN+rVV10": -17.9, "PBEsol": -14.7, "HSE06": -18.3, "DD-PBE0": -18.9, "r²SCAN's_slowest_and_fastest_cells": [-22.8, -13.2]}, "400 °C": {"r²SCAN": -4.1, "r²SCAN+rVV10": -4.1, "PBEsol": -2.3, "HSE06": -4.4, "DD-PBE0": -4.7, "r²SCAN's_slowest_and_fastest_cells": [-6.8, -1.5]}}, "by_cell": {"cell 1": {"search": "113 pulls and 6 bands met 63 sites and 22 converged saddles, in 7,808 force calls, of which the last 3,786 gained little or nothing.", "barrier_eV": {"PBEsol": 2.41, "HSE06": 2.69, "DD-PBE0": 2.74}, "r²SCAN": {"lowest_site": {"film's_bonds_changed": {"broken": {"La–O": 1}, "made": {"Al–O": 1, "La–O": 3}}, "neighbours_Å": "O 2.32, O 2.49, O 2.50, La 3.04, Al 3.12", "guest's_Bader_charge_e": 0.06, "cell's_moment_μB": 1.0, "guest's_Hirshfeld_moment_μB": 0.35, "highest_filled_level": {"over_the_film's_valence_edge_eV": 2.2, "share_on_the_guest": 0.42}, "lowest_empty_level": {"over_the_film's_valence_edge_eV": 3.16, "share_on_the_guest": 0.36}, "film's_strain_energy_eV": 0.96, "atoms_within_3.6_Å_of_the_guest_xyz": "O 1.21 0.95 -1.74; O -1.71 1.78 0.32; O 0.60 1.10 2.16; O -2.56 -1.37 -0.30; Al -0.21 1.54 -2.61; La 2.44 -1.71 0.64; O -1.49 0.34 -2.69; Al -2.17 -1.08 -1.98; La -2.73 0.11 1.62; Al 0.34 -0.22 3.30; O 3.14 0.70 0.83; Al 2.27 1.73 1.95; O 1.36 -1.58 2.89"}, "highest_top": {"distance_from_the_lowest_site_Å": 8.3, "film's_bonds_changed_since_then": {"broken": {"Al–O": 1, "La–O": 6}, "made": {"La–O": 4}}, "neighbours_Å": "O 2.12, O 2.41, La 2.79, La 3.48", "guest's_Bader_charge_e": 0.06, "cell's_moment_μB": 1.0, "guest's_Hirshfeld_moment_μB": 0.31, "highest_filled_level": {"over_the_film's_valence_edge_eV": 2.74, "share_on_the_guest": 0.36}, "lowest_empty_level": {"over_the_film's_valence_edge_eV": 3.42, "share_on_the_guest": 0.29}, "film's_strain_energy_eV": 2.76, "atoms_within_3.6_Å_of_the_guest_xyz": "O 0.54 -0.01 2.05; O -0.90 1.49 -1.68; La 0.86 -0.28 -2.64; Al -2.49 1.16 -0.90; O 2.47 -1.26 -1.22; La -1.64 -0.17 2.55; O -2.36 1.75 0.80; O -1.01 -1.92 -2.14; Al 2.05 -0.92 2.22; O 2.02 1.65 -1.90; O -3.24 -0.48 -0.68; La 0.86 -3.32 -0.59; O 3.09 0.38 1.66"}, "hops": [{"top_eV": 2.26, "top_is": "the highest point of a pull or a band, as no saddle converged", "neighbours_at_the_top_Å": "O 2.40, O 2.42, O 2.58, O 2.62, Al 2.66, La 2.75, La 3.34", "next_site_eV": 0.01, "neighbours_there_Å": "O 2.32, O 2.47, O 2.51, La 3.04, Al 3.13", "guest_moves_Å": 0.0, "film's_largest_move_Å": 0.4}, {"top_eV": 2.58, "neighbours_at_the_top_Å": "O 2.13, O 2.58, La 2.71", "next_site_eV": 1.14, "guest_moves_Å": 5.3, "film's_largest_move_Å": 1.1}, {"top_eV": 2.1, "neighbours_at_the_top_Å": "O 2.40, Al 2.51, O 2.54, O 2.59, O 2.70, La 2.83, La 3.03", "next_site_eV": 1.58, "neighbours_there_Å": "O 2.27, Al 2.49, O 2.52, Al 2.62, O 2.67, La 2.88, La 2.95, La 3.08", "guest_moves_Å": 3.6, "film's_largest_move_Å": 0.4}, {"top_eV": 2.47, "neighbours_at_the_top_Å": "O 2.17, O 2.39, Al 2.47, O 2.67, La 2.71, La 2.89", "next_site_eV": 0.86, "guest_moves_Å": 3.9, "film's_largest_move_Å": 0.7, "lesser_sites_passed": 2}, {"neighbours_at_the_top_Å": "O 2.12, O 2.41, La 2.79, La 3.48", "next_site_eV": 0.44, "neighbours_there_Å": "O 2.37, O 2.43, La 3.06, La 3.10, La 3.11", "guest_moves_Å": 3.9, "film's_largest_move_Å": 0.5, "lesser_sites_passed": 1}, {"top_eV": 2.42, "neighbours_at_the_top_Å": "O 2.06, O 2.08, O 2.48, O 2.62, La 2.80", "next_site_eV": 0.88, "neighbours_there_Å": "O 2.17, O 2.30, O 2.38", "guest_moves_Å": 4.4, "film's_largest_move_Å": 0.7, "lesser_sites_passed": 1}], "film's_bonds_changed_at_the_end": {"broken": {"Al–O": 1, "La–O": 4}, "made": {"La–O": 3}}, "lasting_change_in_the_film_eV": 0.0}}, "cell 2": {"search": "6 paths that a learned potential proposed, 429 pulls and 14 bands met 126 sites and 42 converged saddles, in 17,531 force calls, of which the last 3,754 gained little or nothing. It had gone on from a lower site that was found after it first ended.", "barrier_eV": {"r²SCAN": 1.94, "r²SCAN+rVV10": 1.93, "PBEsol": 1.69, "HSE06": 1.96, "DD-PBE0": 1.99}, "r²SCAN": {"lowest_site": {"film's_bonds_changed": {"broken": {"La–O": 8}, "made": {"Al–O": 1, "La–O": 8}}, "neighbours_Å": "O 2.25, O 2.53, Al 2.76, Al 3.08, La 3.22", "guest's_Bader_charge_e": -0.03, "cell's_moment_μB": 1.0, "guest's_Hirshfeld_moment_μB": 0.33, "highest_filled_level": {"over_the_film's_valence_edge_eV": 1.88, "share_on_the_guest": 0.38}, "lowest_empty_level": {"over_the_film's_valence_edge_eV": 2.86, "share_on_the_guest": 0.36}, "film's_strain_energy_eV": 1.34, "atoms_within_3.6_Å_of_the_guest_xyz": "O -1.63 -0.38 -1.51; O 1.28 -1.50 1.58; Al 2.60 -0.73 0.56; O -0.72 2.05 1.95; Al -2.18 1.11 1.87; O -0.73 2.64 -1.56; Al -0.83 -0.76 -3.02; La 1.88 1.37 -2.23; O -3.00 1.28 0.36; O -2.42 -0.57 2.38; O 3.39 0.57 -0.50; La -3.28 -1.39 -0.07; La 0.15 3.55 0.35"}, "highest_top": {"distance_from_the_lowest_site_Å": 8.8, "film's_bonds_changed_since_then": {"broken": {"Al–O": 1, "La–O": 16}, "made": {"La–O": 11}}, "neighbours_Å": "O 2.14, O 2.23, La 2.85, La 2.86", "guest's_Bader_charge_e": 0.02, "cell's_moment_μB": 1.0, "guest's_Hirshfeld_moment_μB": 0.3, "highest_filled_level": {"over_the_film's_valence_edge_eV": 3.13, "share_on_the_guest": 0.36}, "lowest_empty_level": {"over_the_film's_valence_edge_eV": 3.79, "share_on_the_guest": 0.27}, "film's_strain_energy_eV": 1.7, "atoms_within_3.6_Å_of_the_guest_xyz": "O 2.00 -0.28 -0.69; O -1.78 1.35 0.01; La 0.82 -2.27 -1.52; La -1.60 0.67 2.28; O 0.72 -2.79 0.79; La -0.23 3.11 -0.30; Al 0.90 -2.03 2.35; O -0.01 2.51 2.08; O 0.10 0.82 -3.20; O -0.15 -0.86 3.22; La -2.74 0.52 -1.94; O -1.31 -1.41 -3.04"}, "hops": [{"top_eV": 0.71, "neighbours_at_the_top_Å": "O 2.28, O 2.50, O 2.56, Al 2.74, La 3.30", "next_site_eV": 0.36, "neighbours_there_Å": "O 2.26, O 2.52, O 2.53, Al 2.75, La 3.32", "guest_moves_Å": 0.4, "film's_largest_move_Å": 2.0, "lesser_sites_passed": 1}, {"top_eV": 0.84, "neighbours_at_the_top_Å": "O 2.26, O 2.60, O 2.63, O 2.67, Al 2.73, Al 2.84, La 3.22", "next_site_eV": 0.36, "neighbours_there_Å": "O 2.25, O 2.30, O 2.68, Al 2.74, La 3.29", "guest_moves_Å": 0.6, "film's_largest_move_Å": 1.8}, {"top_eV": 0.88, "neighbours_at_the_top_Å": "O 2.26, O 2.33, O 2.61, Al 2.75", "next_site_eV": 0.43, "guest_moves_Å": 0.1, "film's_largest_move_Å": 2.1}, {"top_eV": 1.83, "neighbours_at_the_top_Å": "O 2.23, O 2.69, La 2.77, La 2.81", "next_site_eV": 1.26, "neighbours_there_Å": "O 2.28, O 2.34, La 2.91, La 2.92", "guest_moves_Å": 3.8, "film's_largest_move_Å": 1.1, "lesser_sites_passed": 1}, {"top_eV": 1.89, "next_site_eV": 0.36, "neighbours_there_Å": "O 2.25, O 2.33, O 2.50, La 2.94, La 2.98, La 3.01", "guest_moves_Å": 2.7, "film's_largest_move_Å": 2.3, "lesser_sites_passed": 1}, {"top_eV": 1.94, "neighbours_at_the_top_Å": "O 2.14, O 2.23, La 2.85, La 2.86", "next_site_eV": 1.52, "neighbours_there_Å": "O 2.25, O 2.26, Al 2.59, O 2.67, La 2.86, La 3.10, La 3.40", "guest_moves_Å": 5.6, "film's_largest_move_Å": 1.5, "lesser_sites_passed": 4}], "film's_bonds_changed_at_the_end": {"broken": {"Al–O": 1, "La–O": 13}, "made": {"La–O": 11}}, "lasting_change_in_the_film_eV": -0.39}}}, "run_times": ["further relaxations at one charge, in r²SCAN at the searches' cutoff, in our DFT code, 2 runs (106 atoms): 108 to 123 s each on one H100.", "a stretch of the search for hops, in r²SCAN at the searches' cutoff, in our DFT code, 5 runs (106 atoms): 679 to 1,492 s each on one H100.", "single points in r²SCAN, with the search for lower states, in our DFT code, 8 runs (105 to 106 atoms): 137 to 1,037 s each on 8 vCPUs (AMD EPYC 9755).", "single points in r²SCAN, then r²SCAN+rVV10, then PBEsol, with the search for lower states, in our DFT code, 6 runs (106 atoms): 266 to 502 s each on 8 vCPUs (AMD EPYC 9755).", "single points in HSE06, then DD-PBE0, with the search for lower states, in our DFT code, 6 runs (106 atoms): 33 to 48 s each on one H100.", "relaxations of the film with the guest taken out, in r²SCAN at the searches' cutoff, in our DFT code, 3 runs (105 atoms): 200 to 559 s each on 4 vCPUs (AMD EPYC 9755).", "searches for saddles and their ends with a learned potential, and not DFT, 4 runs (106 atoms): 280 to 384 s each on one shared H100.", "saddles from proposed paths, in r²SCAN at the searches' cutoff, in our DFT code, 2 runs (106 atoms): 113 to 164 s each on one H100."]}